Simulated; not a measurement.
{"property": "hyperfine couplings of a paramagnetic defect, as ESR and ENDOR would see them", "host": "β-Ga₂O₃", "formula": "Ga2O3", "defect": "Fe on a site of Ga", "symbol": "Fe_Ga", "charge": 0, "spin_S": "5/2", "lies_on": "site 2 of Ga's 2 kinds (6 O at a mean 2.00 Å in the crystal)", "method": "Every coupling is calculated by DFT, and not measured, in the plane-wave PAW program VASP 6.6.1 (a patched build), with the tensors as in Szász, Hornos, Marsman and Gali (Phys. Rev. B 88, 075202). Each is under its method's name: the screened hybrid HSE06; DD-PBE0, an unscreened hybrid with a share of 1/ε∞ = 0.265 of exact exchange (with ε∞ from r²SCAN in our DFT code); the meta-GGA r²SCAN; or the GGA PBEsol. With less exact exchange a trapped carrier tends to spread further. The cell has 170 sites, on r²SCAN's lattice from our DFT code, with the Γ point alone, a cutoff of 405 eV and the PAW files Fe_pv, Ga_d_GW and O. The starting structure and the spin came from an earlier search over sites, shapes and spins, in r²SCAN and HSE06 in our DFT code. HSE06 relaxed it at that spin, aiming at forces under 0.05 eV/Å. Each method was then made self-consistent at that one structure and spin, from HSE06's orbitals. The contact term includes VASP's perturbative term for the core's polarisation at Fe and O, which VASP finds with a GGA's potential in every method. It leaves out the frozen core's polarisation at Ga. No zero-field splitting is given, since this method can't give one for spins on heavier atoms or on separate anions. The calculation is scalar-relativistic, with no spin–orbit coupling, and so has no g shift and no orbital term. It has no vibrations either. Nuclear spins, moments and abundances are from EasySpin's table, after Stone (IAEA INDC(NDS)-0658 and 0650).", "lab_check": "For transition-metal guests' own nuclei, the method missed its check against 28 measured couplings: HSE06's median error in a coupling's size was 39%, with 8 within 30%. DD-PBE0's was 39%, r²SCAN's 51% and PBEsol's 48%. Even the 16 d³ and d⁵ ions of V to Fe, which have little orbital moment, were all too small in size in HSE06, by 30 to 57%. The 5 d⁷ and d⁸ ions of Co, Ni and Cu, whose orbital term is left out, were all too large, by 15 to 216%. For nuclei other than transition-metal guests' own, the method passed its check against 73 measured couplings of 45 centres: HSE06's median error in a coupling's size was 7%, with 65 within 30%. DD-PBE0's was 7%, r²SCAN's 10% and PBEsol's 19%. HSE06's median error in 16 measured quadrupole couplings' sizes was 8%, and 58 of 71 centres had the point group of their source's model. Signs weren't checked, and many of the measured values were read from abstracts or from others' tables. Another 8 measured centres have no finished calculation.", "known_error": "In tests in HSE06 on a few centres, the largest coupling of the atom with the most spin changed by up to 7% in a cell twice as large (5 centres, in SiC, AlN, Si₃N₄ and HfO₂), by up to 3% with a higher cutoff and finer grids (9 centres), and by under 1% when relaxed further (10). In the first two of those tests, weaker couplings changed by up to 11% and 6%. All of those were at the Γ point. For five more centres in smaller cells of InGaZnO₄, In₂O₃ and ZnO, three of them at a mean-value point, the higher cutoff and finer grids changed none by over 4%. In narrower gaps the spin reaches further, and the errors are larger: for Se⁺ in Si, in PBEsol, 512 sites on a mesh changed the nearest Si's coupling by about 20%, and a weaker one by over a factor of two. Each PAW file was tested on a few small radicals or free ions, against all-electron X2C in PySCF in the same functional, with the coupling's operator by our own code. Each isotope below has VASP's error in a for the worst test with s-like spin, and for the worst with pure p or d spin, whose a comes from polarisation alone, where there was such a test. Those errors are percentages of the all-electron HSE06 value, and a positive one lies on the side away from zero. With p or d spin, much of r²SCAN's and PBEsol's difference from HSE06 in a is this error in the core's treatment, so b and the atoms' spins compare the functionals more fairly. The field gradients weren't tested in that way. Quadrupole couplings of B, Zn, Ga, Ge and In may be somewhat off. Searching 61 defects again, with three times the random moves, found a lower state at 7 of their 183 stable charges (4%).", "definitions": "Couplings are for H = S·A·I, with the state's whole spin S, and include the sign of the isotope's magnetic moment. The isotropic part a is the contact term. The axial part b is half of the dipolar principal value of largest size, so an axial tensor has a + 2b along its axis and a − b across it. At g = 2, 28.0 MHz splits a line by 1 mT. Vzz is the electric field gradient's principal value of largest size, and η is |Vxx − Vyy|/|Vzz|. In the methods other than HSE06, b and Vzz are from the principal values whose axes lie nearest to HSE06's. An atom's spin is the net spin, in electrons, of all the space that is nearer to it than to any other atom, so a vacancy's is shared among its neighbours. The parts by angular momentum are those within its PAW sphere, which misses much of a diffuse orbital and can take in some of a neighbour's. Places are in Å from the defect's middle. They and the axes are in the Cartesian frame of the primitive cell below. A small v is a vacancy.", "notes": ["Spin lies in the d shell of Fe. Except in high-spin d⁵ and octahedral d³, the missing orbital term can change its couplings by up to a factor of three, or even their sign."], "structure_in_HSE06": {"in_words": "One Fe lies on a 6-fold site of Ga, with 6 O at 1.96 to 2.12 Å.", "atoms_as_element_x_y_z_spin": ["Fe 0.00 0.00 0.00 4.31", "O 0.35 -1.54 -1.15 0.14", "O 0.35 1.54 -1.15 0.14", "O -1.93 0.00 -0.31 0.11", "O 1.92 0.00 0.73 0.09", "O -0.16 -1.55 1.45 0.07", "O -0.16 1.55 1.45 0.07"]}, "spin_on_all_atoms_by_element": {"HSE06": {"Fe": 4.31, "Ga": 0.04, "O": 0.65}, "DD-PBE0": {"Fe": 4.32, "Ga": 0.03, "O": 0.64}, "r²SCAN": {"Fe": 4.2, "Ga": 0.04, "O": 0.76}, "PBEsol": {"Fe": 4.06, "Ga": 0.07, "O": 0.88}}, "isotopes": {"⁵⁷Fe": {"I": "1/2", "γ/2π_MHz/T": 1.379, "natural_abundance_percent": 2.119, "tests_on_radicals": {"with pure d spin": {"all_electron_a_in_HSE06_MHz": -40.0, "VASP's_error_percent": {"HSE06": -3, "r²SCAN": 23, "PBEsol": 2}}}}, "¹⁷O": {"I": "5/2", "γ/2π_MHz/T": -5.774, "Q_barn": -0.0256, "natural_abundance_percent": 0.038, "tests_on_radicals": {"with s-like spin": {"all_electron_a_in_HSE06_MHz": -275, "VASP's_error_percent": {"HSE06": 3, "r²SCAN": 15, "PBEsol": 6}}, "with pure p spin": {"all_electron_a_in_HSE06_MHz": -58.8, "VASP's_error_percent": {"HSE06": 5, "r²SCAN": 69, "PBEsol": 19}}, "VASP's_error_in_b_in_HSE06_percent": 2}}, "⁶⁹Ga": {"I": "3/2", "γ/2π_MHz/T": 10.248, "Q_barn": 0.171, "natural_abundance_percent": 60.108, "tests_on_radicals": {"with s-like spin": {"all_electron_a_in_HSE06_MHz": 1783, "VASP's_error_percent": {"HSE06": -1, "r²SCAN": -3, "PBEsol": 0}}, "with pure p spin": {"all_electron_a_in_HSE06_MHz": -310, "VASP's_error_percent": {"HSE06": 22, "r²SCAN": 31, "PBEsol": 5}}, "VASP's_error_in_b_in_HSE06_percent": -2}}}, "about_the_shells": "No symmetry was imposed on the runs. The approximate point group has those of the crystal's operations that keep the nearby atoms within 0.07 Å (0.2 Å in a flexible network, if its bonds match), and the main spins and their couplings within 15%, in HSE06 or on a mesh if one was run. Spins and tensors are averaged over it, since the supercell and its k-point often have less symmetry than the defect. Where they split like nuclei by more than that, the group found is too low. A shell is the nuclei of one element that lie about as far from the defect's middle and whose principal values match within about 5% of the largest, by symmetry or by chance. Its values are their mean, and its place, neighbours and axis are those of one of them. Only the defect's own atoms, those with the most spin and the most strongly coupled are given, and none that lies nearly as close to the defect's image in the next cell. The values are for one frozen structure, whose spin can be gathered on fewer atoms than ESR finds. A real centre that hops or tunnels between like distortions shows their average, and one on another of the host's sites may differ.", "approximate_point_group": "Cs", "shells": [{"nucleus": "⁵⁷Fe", "count": 1, "role": "the defect's own and the one with the most spin in HSE06", "place_Å": "0.00 0.00 0.00", "neighbours": "6 O at 1.96 to 2.12 Å", "spin_on_each_atom": {"HSE06": 4.311, "DD-PBE0": 4.323, "r²SCAN": 4.2, "PBEsol": 4.057}, "spin_in_its_sphere_in_HSE06": {"s": 0.013, "p": 0.021, "d": 4.239}, "isotropic_a_MHz": {"HSE06": -20.8, "DD-PBE0": -21.2, "r²SCAN": -16.6, "PBEsol": -16.4}, "core's_part_of_a_in_HSE06_MHz": -30.0, "axial_b_MHz": {"HSE06": 0.08, "DD-PBE0": 0.08, "r²SCAN": 0.12, "PBEsol": 0.15}, "principal_values_in_HSE06_MHz": [-20.9, -20.9, -20.7], "axis_of_b_in_HSE06": "0.00 1.00 0.00"}, {"nucleus": "¹⁷O", "count": 1, "place_Å": "-1.93 0.00 -0.31", "from_the_nearest_atom_with_the_most_spin_Å": 1.96, "neighbours": "2 Ga at 1.83 Å and 1 Fe at 1.96 Å", "spin_on_each_atom": {"HSE06": 0.109, "DD-PBE0": 0.107, "r²SCAN": 0.125, "PBEsol": 0.144}, "spin_in_its_sphere_in_HSE06": {"s": 0.009, "p": 0.082}, "isotropic_a_MHz": {"HSE06": -15.8, "DD-PBE0": -15.8, "r²SCAN": -18.1, "PBEsol": -16.9}, "core's_part_of_a_in_HSE06_MHz": 2.65, "axial_b_MHz": {"HSE06": -1.95, "DD-PBE0": -1.96, "r²SCAN": -1.84, "PBEsol": -1.49}, "principal_values_in_HSE06_MHz": [-19.7, -15.2, -12.5], "axis_of_b_in_HSE06": "0.99 0.00 0.16", "quadrupole_coupling_eQVzz/h_MHz": {"HSE06": 5.88, "DD-PBE0": 5.88, "r²SCAN": 5.61, "PBEsol": 5.45}, "η_in_HSE06": 0.18}, {"nucleus": "¹⁷O", "count": 2, "place_Å": "0.35 -1.54 -1.15", "from_the_nearest_atom_with_the_most_spin_Å": 1.96, "neighbours": "2 Ga at 1.83 to 1.95 Å and 1 Fe at 1.96 Å", "spin_on_each_atom": {"HSE06": 0.136, "DD-PBE0": 0.134, "r²SCAN": 0.155, "PBEsol": 0.177}, "spin_in_its_sphere_in_HSE06": {"s": 0.008, "p": 0.107}, "isotropic_a_MHz": {"HSE06": -13.3, "DD-PBE0": -13.3, "r²SCAN": -15.6, "PBEsol": -13.3}, "core's_part_of_a_in_HSE06_MHz": 3.57, "axial_b_MHz": {"HSE06": -2.55, "DD-PBE0": -2.55, "r²SCAN": -2.53, "PBEsol": -2.13}, "principal_values_in_HSE06_MHz": [-18.4, -12.1, -9.45], "axis_of_b_in_HSE06": "-0.27 0.81 0.52", "quadrupole_coupling_eQVzz/h_MHz": {"HSE06": 4.38, "DD-PBE0": 4.38, "r²SCAN": 4.12, "PBEsol": 3.97}, "η_in_HSE06": 0.69}, {"nucleus": "¹⁷O", "count": 1, "place_Å": "1.92 0.00 0.73", "from_the_nearest_atom_with_the_most_spin_Å": 2.05, "neighbours": "3 Ga at 1.86 to 2.07 Å and 1 Fe at 2.05 Å", "spin_on_each_atom": {"HSE06": 0.086, "DD-PBE0": 0.085, "r²SCAN": 0.096, "PBEsol": 0.104}, "spin_in_its_sphere_in_HSE06": {"s": 0.006, "p": 0.068}, "isotropic_a_MHz": {"HSE06": -9.96, "DD-PBE0": -9.97, "r²SCAN": -11.4, "PBEsol": -9.99}, "core's_part_of_a_in_HSE06_MHz": 2.28, "axial_b_MHz": {"HSE06": -2.92, "DD-PBE0": -2.91, "r²SCAN": -3.07, "PBEsol": -2.99}, "principal_values_in_HSE06_MHz": [-15.8, -7.13, -6.95], "axis_of_b_in_HSE06": "0.91 0.00 0.40", "quadrupole_coupling_eQVzz/h_MHz": {"HSE06": -2.7, "DD-PBE0": -2.7, "r²SCAN": -2.62, "PBEsol": -2.67}, "η_in_HSE06": 0.35}, {"nucleus": "¹⁷O", "count": 2, "place_Å": "-0.16 1.55 1.45", "from_the_nearest_atom_with_the_most_spin_Å": 2.12, "neighbours": "3 Ga at 1.86 to 2.07 Å and 1 Fe at 2.12 Å", "spin_on_each_atom": {"HSE06": 0.071, "DD-PBE0": 0.07, "r²SCAN": 0.08, "PBEsol": 0.087}, "spin_in_its_sphere_in_HSE06": {"s": 0.006, "p": 0.056}, "isotropic_a_MHz": {"HSE06": -9.3, "DD-PBE0": -9.3, "r²SCAN": -10.7, "PBEsol": -9.72}, "core's_part_of_a_in_HSE06_MHz": 1.84, "axial_b_MHz": {"HSE06": -2.61, "DD-PBE0": -2.6, "r²SCAN": -2.74, "PBEsol": -2.65}, "principal_values_in_HSE06_MHz": [-14.5, -6.74, -6.65], "axis_of_b_in_HSE06": "0.00 0.78 0.63", "quadrupole_coupling_eQVzz/h_MHz": {"HSE06": -2.62, "DD-PBE0": -2.61, "r²SCAN": -2.53, "PBEsol": -2.58}, "η_in_HSE06": 0.42}, {"nucleus": "⁶⁹Ga", "count": 2, "place_Å": "-0.11 -1.53 -2.92", "from_the_nearest_atom_with_the_most_spin_Å": 3.3, "neighbours": "4 O at 1.83 to 1.86 Å", "spin_on_each_atom": {"HSE06": 0.005, "DD-PBE0": 0.005, "r²SCAN": 0.007, "PBEsol": 0.009}, "spin_in_its_sphere_in_HSE06": {"s": 0.001, "p": 0.003, "d": 0.002}, "isotropic_a_MHz": {"HSE06": 5.01, "DD-PBE0": 4.88, "r²SCAN": 6.45, "PBEsol": 9.08}, "axial_b_MHz": {"HSE06": 0.74, "DD-PBE0": 0.73, "r²SCAN": 0.78, "PBEsol": 0.91}, "principal_values_in_HSE06_MHz": [6.49, 4.58, 3.96], "axis_of_b_in_HSE06": "0.23 0.08 0.97", "quadrupole_coupling_eQVzz/h_MHz": {"HSE06": 14.3, "DD-PBE0": 14.3, "r²SCAN": 14.0, "PBEsol": 14.1}, "η_in_HSE06": 0.61}, {"nucleus": "⁶⁹Ga", "count": 2, "place_Å": "-2.91 -1.53 -0.60", "from_the_nearest_atom_with_the_most_spin_Å": 3.34, "neighbours": "4 O at 1.83 to 1.86 Å", "spin_on_each_atom": {"HSE06": 0.005, "DD-PBE0": 0.005, "r²SCAN": 0.006, "PBEsol": 0.008}, "spin_in_its_sphere_in_HSE06": {"s": 0.001, "p": 0.003, "d": 0.002}, "isotropic_a_MHz": {"HSE06": 3.96, "DD-PBE0": 3.86, "r²SCAN": 5.17, "PBEsol": 7.32}, "axial_b_MHz": {"HSE06": 0.72, "DD-PBE0": 0.72, "r²SCAN": 0.75, "PBEsol": 0.84}, "principal_values_in_HSE06_MHz": [5.41, 3.48, 2.99], "axis_of_b_in_HSE06": "0.60 0.78 0.16", "quadrupole_coupling_eQVzz/h_MHz": {"HSE06": 15.9, "DD-PBE0": 15.9, "r²SCAN": 15.6, "PBEsol": 15.8}, "η_in_HSE06": 0.76}, {"nucleus": "⁶⁹Ga", "count": 2, "place_Å": "0.00 -3.05 0.03", "from_the_nearest_atom_with_the_most_spin_Å": 3.05, "neighbours": "6 O at 1.94 to 2.07 Å", "spin_on_each_atom": {"HSE06": 0.003, "DD-PBE0": 0.003, "r²SCAN": 0.003, "PBEsol": 0.005}, "spin_in_its_sphere_in_HSE06": {"s": 0.001, "p": 0.001, "d": 0.001}, "isotropic_a_MHz": {"HSE06": 3.55, "DD-PBE0": 3.48, "r²SCAN": 4.67, "PBEsol": 7.08}, "axial_b_MHz": {"HSE06": 0.71, "DD-PBE0": 0.71, "r²SCAN": 0.71, "PBEsol": 0.76}, "principal_values_in_HSE06_MHz": [4.97, 2.98, 2.69], "axis_of_b_in_HSE06": "0.04 0.99 -0.12", "quadrupole_coupling_eQVzz/h_MHz": {"HSE06": 9.36, "DD-PBE0": 9.43, "r²SCAN": 8.87, "PBEsol": 8.64}, "η_in_HSE06": 0.12}], "agreement_between_methods": {"about": "Each is against HSE06. The overlap is 1 − Σ|s − s′|/Σ(|s| + |s′|) over all atoms, and is 1 where their spins are the same. The counts and the mean are over the shells above that have a principal value of 5 MHz or more in HSE06, and the mean is of the changes' sizes, in the principal value whose axis lies nearest to that of HSE06's largest. DD-PBE0 has nearly HSE06's share of exact exchange in this host, so their agreement is little test.", "DD-PBE0": {"overlap_of_the_atoms'_spins": 1.0, "shells_with_the_same_sign_of_a": "7 of 7", "same_strongest_shell": true, "mean_change_in_the_largest_principal_value_percent": 1}, "r²SCAN": {"overlap_of_the_atoms'_spins": 0.98, "shells_with_the_same_sign_of_a": "7 of 7", "same_strongest_shell": false, "mean_change_in_the_largest_principal_value_percent": 16}, "PBEsol": {"overlap_of_the_atoms'_spins": 0.95, "shells_with_the_same_sign_of_a": "7 of 7", "same_strongest_shell": false, "mean_change_in_the_largest_principal_value_percent": 24}}, "host_crystal": {"space_group": "C2/m", "primitive_cell_Å": ["0.0000 3.0398 0.0000", "-1.3888 0.0000 5.6410", "6.1283 -1.5199 0.0022"], "supercell_matrix": [[-2, -2, -1], [-4, 1, 0], [1, -1, -2]], "nearest_image_Å": 12.6}, "run_times": ["a rough start in PBEsol or PBEsol+U, an HSE06 relaxation, and the couplings in HSE06 and then in the three other methods, in VASP (170 atoms): 4,395 s on 32 vCPUs (Intel Xeon)."]}